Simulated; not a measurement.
{"formula": "Ba6Au3In", "space_group": "P2_1/m", "property": "relaxed structure and formation energy", "method": {"name": "r²SCAN", "program": "dft", "known_error": "On alloys and other crystals with few anions or none in our tests, it missed measured formation enthalpies by 0.05 eV per atom and volumes by 1.5% on average. Its competing phases and elements may have used any of our builds. Put on one zero, their energies agreed within 0.13 meV per atom in nine of ten, but about one magnetic run in fifty ended in another state."}, "notes": ["A learned potential took the relaxation's first steps, and DFT finished it. No distortion of lower symmetry was looked for, except any that an order of spins or orbitals brings, so the crystal may be unstable against one.", "The values with spin–orbit coupling rest on a further run, with no atom moved. All the others leave it out.", "The hull is built from a list of measured and predicted phases of these elements, in the same method. Most of those were relaxed by a learned potential and then loosely by DFT, which in a few left the potential's cell as it was.", "In our tests the cohesive energies of 22 transition metals missed by 0.4 eV per atom on average, and a compound carries its elements' errors in proportion.", "The states at the Fermi level are averaged over about 0.1 eV.", "A label such as Ba1 counts that element's sites, in the structure's order.", "The formation energy is relative to bcc Ba, fcc Au and tetragonal In.", "Our list of phases has no other structure of this formula, so none was compared."], "values": {"formation_energy_eV_per_atom": -0.58, "energy_above_hull_meV_per_atom": 39, "cohesive_energy_eV_per_atom": 3.07, "band_gap_eV": 0.0, "states_at_fermi_level_per_eV_per_atom": 0.75, "unenhanced_sommerfeld_coefficient_mJ_per_K2_per_mol_of_atoms": 1.77, "density_g_per_cm3": 5.87, "volume_Å3_per_atom": 43.28, "magnetic_order": "none", "formation_energy_with_spin_orbit_eV_per_atom": -0.577, "band_gap_with_spin_orbit_eV": 0.0, "states_at_fermi_level_with_spin_orbit_per_eV_per_atom": 0.75, "dimensions_of_bonding": 3, "is_polar": false, "nearest_neighbours_Å": {"Ba–Au": 3.25, "Ba–In": 3.66}, "neighbours": {"Ba1": "4 Au (2 at 3.26, 1 at 3.32 and 1 at 3.67 Å) and 3 Ba (2 at 4.18 and 1 at 4.20 Å)", "Ba2": "4 Au (2 at 3.28, 1 at 3.30 and 1 at 3.37 Å)", "Ba3": "2 Au at 3.45 Å, 3 In (2 at 3.68 and 1 at 3.79 Å) and 4 Ba (2 at 4.32 and 2 at 4.37 Å)", "Ba4": "3 Au (1 at 3.28 and 2 at 3.32 Å), 2 In at 3.66 Å and 1 Ba at 4.18 Å", "Ba5": "3 Au (2 at 3.25 and 1 at 3.41 Å), 1 In at 3.79 Å and 6 Ba at 4.20 to 4.51 Å", "Ba6": "3 Au (2 at 3.32 and 1 at 3.54 Å), 2 In at 3.76 Å and 5 Ba (1 at 4.18 and 4 at 4.37 Å)", "Au1": "6 Ba (2 at 3.28, 3 at 3.32 and 1 at 3.37 Å) [octahedron, angles 83 to 100°]", "Au2": "6 Ba at 3.25 to 3.32 Å [octahedron, angles 85 to 96°]", "Au3": "7 Ba at 3.26 to 3.67 Å", "In": "8 Ba at 3.66 to 3.79 Å"}, "lowest_mixture_of_other_formulas": [{"formula": "BaAu", "space_group": "Pnma", "share_of_atoms": 0.418, "formation_energy_eV_per_atom": -0.789, "structure_is_from": "the Materials Project"}, {"formula": "Ba28In11", "space_group": "Imm2", "share_of_atoms": 0.354, "formation_energy_eV_per_atom": -0.395, "structure_is_by_analogy": true}, {"formula": "Ba3Au2", "space_group": "R-3", "share_of_atoms": 0.227, "formation_energy_eV_per_atom": -0.657, "structure_is_from": "the Materials Project"}], "energy_above_that_mixture_meV_per_atom": 39}, "structure": {"cell": {"a": 13.648, "b": 4.753, "c": 14.086, "beta": 108.67}, "sites": [["Ba", "2e", 0.0254, 0.25, 0.3881], ["Ba", "2e", 0.1079, 0.25, 0.9453], ["Ba", "2e", 0.3746, 0.25, 0.5338], ["Ba", "2e", 0.5758, 0.25, 0.9075], ["Ba", "2e", 0.7043, 0.25, 0.2452], ["Ba", "2e", 0.7741, 0.25, 0.7342], ["Au", "2e", 0.0554, 0.25, 0.1637], ["Au", "2e", 0.3401, 0.25, 0.9209], ["Au", "2e", 0.8163, 0.25, 0.4991], ["In", "2e", 0.4479, 0.25, 0.2961]], "relaxed_in": "r²SCAN", "before_relaxation": {"source": "a calculated one from the Alexandria database", "space_group": "P2_1/m", "cell": {"a": 13.771, "b": 4.771, "c": 14.215, "beta": 108.51}, "sites": [["Ba", "2e", 0.0242, 0.25, 0.387], ["Ba", "2e", 0.1087, 0.25, 0.9457], ["Ba", "2e", 0.3751, 0.25, 0.5335], ["Ba", "2e", 0.5763, 0.25, 0.9076], ["Ba", "2e", 0.7015, 0.25, 0.2446], ["Ba", "2e", 0.7752, 0.25, 0.733], ["Au", "2e", 0.0557, 0.25, 0.163], ["Au", "2e", 0.3408, 0.25, 0.9214], ["Au", "2e", 0.8165, 0.25, 0.4976], ["In", "2e", 0.4464, 0.25, 0.2969]]}}, "notes_on_the_results": {"notes": ["The relaxed crystal is itself among the listed phases, one from Alexandria.", "No lower state came from starting with parallel spins. The first, coarse run had moments, which died in the relaxation."]}, "run_times": {"relaxation_and_ground_state": ["The learned potential PET-MAD, first guess at the structure, which DFT may not use (20 atoms): 18 s on 4 vCPUs (Intel Xeon).", "r²SCAN single point, 4 runs (20 atoms): from 16 s (48 k-points, light settings) to 75 s (48 k-points, spin-polarised, light settings) on 16 vCPUs, summing to 2.4 min.", "r²SCAN relaxation, 3 runs (20 atoms): from 48 s (108 k-points, 2 steps) to 9.0 min (48 k-points, spin-polarised, 5 steps) on 16 vCPUs (Intel Xeon), summing to 13 min.", "r²SCAN single point with band energies (20 atoms, 56 k-points, bands at 108 k-points): 45 s on 16 vCPUs (AMD EPYC).", "r²SCAN single point with density of states (20 atoms, 30 k-points, 240-point k-mesh for the density of states): 45 s on 16 vCPUs (Intel Xeon).", "r²SCAN+SOC single point with density of states (20 atoms, 30 k-points, 240-point k-mesh for the density of states): 2.8 min on 16 vCPUs (Intel Xeon).", "Together these used 5.3 vCPU-hours."]}}